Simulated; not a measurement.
{"formula": "K2TlTaO4", "space_group": "Fmm2", "property": "effective masses", "method": {"name": "r²SCAN without spin–orbit coupling or phonons, as the bare bands' conductivity masses, averaged over each edge's carriers at 300 K", "program": "The DFT code and BoltzTraP2 26.3.1", "known_error": "Without spin–orbit coupling, masses in compounds of Tl, Pb, Bi, Po or At can be far off, and in our tests on two lead chalcogenides were about four times the measured ones or more."}, "notes": ["A carrier's mass is the harmonic mean over directions.", "The distance to the next band is the least at one k-point, among the states within 0.1 eV of the edge.", "Spin–orbit coupling on its heavy atoms can change the masses markedly.", "Coordinates of k are in the reciprocal axes of the conventional cell.", "The remaining notes are on the crystal's structure and ground state.", "In a wide-gap oxide of Ti, V, Nb, Ta, Mo or W, the gap in r²SCAN is typically 0 to 15% below the measured edge of absorption, by our tests.", "With spin–orbit coupling a gap in r²SCAN is usually too narrow, so it needn't be nearer the real one than the gap without."], "values": {"electron_mass_mₑ": 2.3, "electron_masses_by_direction_mₑ": {"along c": 1.6, "along b": 2.4, "along a": 3.9}, "electron_density_of_states_mass_mₑ": 2.6, "effective_density_of_conduction_states_at_300_K_per_cm3": 1e+20, "conduction_bottom_at": "zone-boundary point k = (0, 0, 1)", "distance_to_the_next_conduction_band_eV": 1.06, "hole_mass_mₑ": 2.8, "hole_masses_by_direction_mₑ": {"along b": 2.2, "along c": 3.2, "along a": 3.4}, "hole_density_of_states_mass_mₑ": 3.0, "effective_density_of_valence_states_at_300_K_per_cm3": 1.3e+20, "valence_top_at": "zone-boundary point k = (1, 0, 0)", "distance_to_the_next_valence_band_eV": 0.78}, "structure": {"cell": {"a": 7.451, "b": 8.479, "c": 10.922}, "sites": [["K", "8b", 0.25, 0.25, 0], ["Tl", "4a", 0, 0, 0.227], ["Ta", "4a", 0, 0, 0.7574], ["O", "8c", 0, 0.1777, 0.6596], ["O", "8d", 0.2052, 0, 0.8562]], "relaxed_in": "r²SCAN", "starting_structure": "a calculated one from the Alexandria database"}, "ground_state": {"method": "r²SCAN", "program": "dft", "energy_above_hull_meV_per_atom": 93, "magnetic_order": "none"}, "run_times": {"this_property": ["r²SCAN single point with band energies (8 atoms, 4×4×4 k-mesh, bands at 62 k-points): 19 s on 4 vCPUs (Intel Xeon).", "r²SCAN single point with band energies, 4 runs (8 atoms, 4×4×4 k-mesh): from 10 s (bands at 289 k-points) to 21 s (bands at 320 k-points) on 16 vCPUs (Intel Xeon), summing to 65 s.", "BoltzTraP2, band interpolation and Boltzmann transport (8 atoms, 2 bands, 571 irreducible k-points): 4 s on 4 vCPUs (Intel Xeon).", "Together these used 19 vCPU-minutes."]}}